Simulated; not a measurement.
{"formula": "In2CrGeSe6", "space_group": "C2/c", "property": "band gap", "method": {"name": "HSE06, without phonons or spin–orbit coupling", "program": "dft", "known_error": "In our tests on 44 magnetic insulators of 3d metals, HSE06 missed the measured gap, mostly an edge of absorption, by 0.7 eV on average, and was usually too wide."}, "notes": ["Whether the gap is direct is judged in the zone of the magnetic cell, which is twice as large as the crystal's primitive cell and folds its bands.", "HSE06 can open a false gap in a magnetic chalcogenide, pnictide or intermetallic compound of V, Cr, Fe, Co or Ni that is really a metal, or make a real gap far too wide: in one of our tests three times the measured one.", "HSE06 with spin–orbit coupling isn't set up here for magnets.", "Spin–orbit coupling, which is left out, may change this gap.", "The remaining notes are on the crystal's structure and ground state.", "r²SCAN+rVV10 can choose the wrong magnetic order, or give one to a crystal that really has none."], "caution": "The crystal's structure or ground state is in some doubt; see the notes after the results.", "structure": {"cell": {"a": 12.693, "b": 11.768, "c": 6.729, "beta": 100.36}, "sites": [["In", "8f", 0.1787, 0.0964, 0.2785], ["Cr", "4e", 0, 0.4156, 0.25], ["Ge", "4e", 0, 0.7393, 0.25], ["Se", "8f", 0.1054, 0.4236, 0.6099], ["Se", "8f", 0.1256, 0.2873, 0.1032], ["Se", "8f", 0.128, 0.1003, 0.6293]], "relaxed_in": "r²SCAN+rVV10", "starting_structure": "a calculated one from the Alexandria database"}, "values": {"band_gap_eV": 0.47, "gap_type": "direct", "least_direct_gap_eV": 0.47, "band_gap_with_spin_orbit_eV": null}, "ground_state": {"method": "r²SCAN+rVV10", "program": "dft", "energy_above_hull_meV_per_atom": 119, "band_gap_eV": 0.27, "magnetic_order": "antiferromagnetic"}, "notes_on_the_results": {"notes": ["The remaining notes are on the crystal's structure and ground state.", "Calculated moments can open a gap as narrow as this crystal's in one that is really a metal, as r²SCAN's do in TaSe₂, though a real gap may also be wider."]}, "run_times": {"this_property": ["HSE06 single point with band energies, 2 runs (40 atoms, 6 k-points, bands at 3 k-points, spin-polarised): 70 s to 3.4 min each on 32 vCPUs.", "PBEsol+U single point, 6 runs (40 atoms, 4 k-points, spin-polarised): 21 to 48 s each on 4 vCPUs (Intel Xeon), summing to 3.2 min.", "PBEsol+U search for the lowest filling of the orbitals (40 atoms, 4 k-points, spin-polarised, light settings): 71 s on 4 vCPUs (Intel Xeon).", "Together these used 2.7 vCPU-hours."]}}